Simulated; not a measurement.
{"what": "The least recoil energy that knocks H off a surface, as in sputtering and in the ion step of plasma atomic layer etching", "surface": "β-Si₃N₄(0001) with 6.0 NH₂ and 6.0 NH per nm²", "kick": "It's given to the H atom, along the outward normal.", "series": "Other records change the material, its ending, the modifier, its coverage, the kicked atoms or the angle.", "method": "Born–Oppenheimer molecular dynamics in plane-wave PAW DFT, with r²SCAN in VASP, a cutoff of 400 eV and no dipole correction. It has Γ alone, Gaussian smearing of 0.08 eV, whose free energy it follows, and the PAW files H, N and Si.", "search": "The kicked atoms are given one common velocity, and the rest start still, at 0 K. Velocity Verlet moves them on VASP's forces, with no thermostat and a time step that keeps each move under about 0.1 Å. As bonds stretch, the electrons are solved again from spin-polarised starts, and a lower state is taken. A trial near the threshold then goes back to about where that state became the lower. The energy that it still gains is added to the outward motion of the kicked atoms and their ligands. A trial ends once the leading atom has turned back, or has come clear, with whatever it carries, by 2.5 Å more than the covalent radii's sum and at least 4 Å, or by 0.8 Å less once it's over the whole slab and pulled by under 0.2 eV/Å. One that does neither in 1.6 ps or 700 steps, or that nears the slab's next image, counts as not leaving. One that is clear counts as leaving if it has energy to spare. That is its kinetic energy along the normal, less the binding that remains and the numerical drift of the total energy, of which a hot molecule, or one with atoms that weren't kicked, is charged only its rise's share. The binding comes from the slab and the fragment calculated apart, each neutral and as it stands. Kicks are tried until one that takes it off and one that doesn't lie within 6%. That assumes that a stronger kick never does less, which can fail where the atom runs into others or can take them with it. Where that seemed likely, a weaker kick was tried too.", "limits": "This is one site and one direction, and counts only the first flight. What leaves is taken to be neutral, and the electrons stay in their lowest state that was found. Their total spin is free to change, which a real flight may be too quick for, and would then cost more. There are no vibrations, which would spread the threshold, and no spin–orbit coupling, which would lower it for a heavy open-shell atom. It isn't the ion energy at which sputtering begins, since an ion passes on only part of its energy, and that has to be turned outwards.", "check_against_measurements": "Three thresholds in r²SCAN were checked against electron-beam damage. A threshold's largest part is the energy to free an atom, which was checked by 24 elements' cohesive energies, without zero-point or spin–orbit terms. In r²SCAN those are a mean of 0.36 eV (6%) off, and the differences between elements 0.51 eV (25%), of which 94% have the right sign. The three thresholds meet the marks that were set beforehand, and those differences miss theirs, of 20%. Neither check has a surface of this sort, so it's unchecked.", "slab": "H₄₅N₆₉Si₄₅, over 150 Å². The slab was cut from the bulk crystal, with five atomic planes. Its lowest layers are held at the bulk's places, and their cut bonds are capped with H. Its top was annealed with the learned potential PET-MAD-S 1.6, and r²SCAN+rVV10 then chose among several forms. The crystal's own narrow channels run straight through the slab, to its held back. Its lattice is r²SCAN+rVV10's, from our DFT code. Its free atoms were relaxed in r²SCAN in VASP, to a largest force of 0.04 eV/Å.", "threshold_in_r²SCAN": {"eV": 5.12, "between_eV": [5.083, 5.363], "found": "where the spare energy vanishes, by interpolation", "the_H_leaves_just_above_it_as": "H", "ratio_to_the_frozen_removal_energy": 1.05}, "the_kicked_atoms": {"about": "In r²SCAN, before the kick. Bonds are judged by distance, up to 1.25 times the covalent radii's sum, but none is counted between a compound's cations, and only one for an H on a non-metal. Bader's charges scatter by about 0.1 e between like atoms.", "kicked_mass_Da": 1.0, "depth_of_the_H_under_the_highest_atom_Å": 0.0, "bonds_to_the_rest_Å": {"H–N": [1.01]}, "Bader_charges_e": {"the_kicked_H": 0.41, "mean_of_the_atoms_that_hold_it": {"N": -1.65}}, "the_slab's_gap_on_these_k_points_eV": 4.03}, "frozen_removal_energy": {"about": "The energy to take the kicked atoms far away with every atom frozen, theirs and the slab's, as single points on the r²SCAN structure. The slab and the free atoms are each neutral, and each the lowest that a few starting spins led to. The other methods start from r²SCAN's electronic states, and only rVV10 has long-range dispersion. Nothing relaxes, so it's more than a desorption energy.", "eV": {"r²SCAN": 4.9, "r²SCAN+rVV10": 4.92, "PBEsol": 5.15, "RPBE": 4.76, "HSE06": 4.97}, "the_methods": "agree that it costs energy", "spread_eV": 0.38, "spread_%_of_r²SCAN's": 7.8, "moments_in_r²SCAN_μB": {"free H": 1, "the slab that is left": 1.0}}, "trials_in_r²SCAN": [{"kick_eV": 5.083, "outcome": "H comes clear, but would fall back", "after_fs": 76, "steps_calculated": 66, "highest_rise_Å": 2.36, "kinetic_energy_along_the_normal_eV": 0.0, "binding_that_remains_eV": 0.02, "spare_eV": -0.04, "gained_by_changes_of_spin_state_eV": 0.05, "drift_of_the_total_energy_%_of_the_kick": 0.5}, {"kick_eV": 5.363, "outcome": "H leaves", "after_fs": 27, "steps_calculated": 40, "highest_rise_Å": 2.8, "kinetic_energy_along_the_normal_eV": 0.24, "binding_that_remains_eV": 0.01, "spare_eV": 0.21, "gained_by_changes_of_spin_state_eV": 0.01, "drift_of_the_total_energy_%_of_the_kick": 0.3}, {"kick_eV": 7.156, "outcome": "H leaves", "after_fs": 10, "steps_calculated": 28, "highest_rise_Å": 2.46, "kinetic_energy_along_the_normal_eV": 2.12, "binding_that_remains_eV": 0.02, "spare_eV": 2.07, "gained_by_changes_of_spin_state_eV": 0.45, "drift_of_the_total_energy_%_of_the_kick": 0.4}], "the_slowest_flight_that_left": {"about": "In r²SCAN, after the kick of 5.363 eV. The rise, the kinetic energy and the pull are along the normal, for the centre of mass of the kicked atoms with any ligands that hung on them, less any that have broken away. Their moment is that within the PAW spheres, which hold only part of it.", "columns": ["fs", "rise_Å", "kinetic_energy_eV", "the_cell's_potential_energy_eV", "pull_back_eV_per_Å", "moment_μB"], "rows": [[1.82, 0.53, 3.21, 2.13, 5.35, 0.0], [4.51, 1.03, 1.03, 4.14, 2.4, 0.25], [8.9, 1.51, 0.42, 4.69, 0.54, 0.35], [15.69, 2.05, 0.28, 4.87, 0.11, 0.38], [23.26, 2.57, 0.24, 4.9, 0.03, 0.38]], "hardest_pull_eV_per_Å": 5.42, "at_a_rise_of_Å": 0.44, "as_H_comes_clear": {"angle_from_the_normal_deg": 33, "kinetic_energy_of_its_sideways_motion_eV": 0.1, "kinetic_energy_of_the_slab_eV": 0.16, "largest_move_of_an_atom_of_the_slab_Å": 0.61}}, "least_energy_of_a_particle_that_could_give_the_kick": {"about": "By the kinematics of one elastic head-on collision, from the r²SCAN threshold. They hold only for one direct hit from behind the atom, as by an electron that has crossed a thin foil, and aren't thresholds for a plasma's ions.", "an_ion_eV": {"He": 7.97, "Ne": 28.3, "Ar": 53.4, "Kr": 109.0, "Xe": 169.0}, "an_electron_keV": 2.35}, "tests_of_the_method": {"The frozen removal energy in r²SCAN on a shifted 2×2 mesh": {"eV": 4.9, "difference_eV": 0.0, "difference_%": 0.0}}, "structure": {"about": "In Å, with atoms counted from 0.", "cell": [[13.158, 0.0, 0.0], [-6.579, 11.395, 0.0], [0.0, 0.0, 23.3]], "symbols": ["Si", "Si", "Si", "Si", "Si", "Si", "Si", "Si", "Si", "N", "N", "N", "N", "N", "N", "N", "N", "N", "N", "N", "N", "Si", "Si", "Si", "Si", "Si", "Si", "Si", "Si", "Si", "N", "N", "N", "N", "N", "N", "N", "N", "N", "N", "N", "N", "Si", "Si", "Si", "Si", "Si", "Si", "Si", "Si", "Si", "N", "N", "N", "N", "N", "N", "N", "N", "N", "N", "N", "N", "Si", "Si", "Si", "Si", "Si", "Si", "Si", "Si", "Si", "N", "N", "N", "N", "N", "N", "N", "N", "N", "N", "N", "N", "Si", "Si", "Si", "Si", "Si", "Si", "Si", "Si", "Si", "N", "N", "N", "N", "N", "N", "N", "N", "N", "N", "N", "N", "H", "H", "H", "H", "H", "H", "H", "H", "H", "H", "H", "H", "H", "H", "H", "H", "H", "H", "H", "H", "H", "H", "H", "H", "H", "H", "H", "N", "N", "N", "H", "H", "H", "H", "H", "H", "N", "N", "N", "H", "H", "H", "H", "H", "H", "N", "N", "N", "H", "H", "H", "H", "H", "H"], "positions": [[1.52, 2.207, 3.197], [1.52, 9.804, 3.197], [8.099, 6.006, 3.197], [3.908, 4.011, 3.197], [10.487, 0.212, 3.197], [-2.672, 7.809, 3.197], [1.152, 5.177, 3.197], [7.731, 1.378, 3.197], [7.731, 8.975, 3.197], [2.193, 3.798, 3.197], [8.772, 0.0, 3.197], [-4.386, 7.597, 3.197], [-0.203, 9.989, 3.197], [6.376, 6.19, 3.197], [-0.203, 2.392, 3.197], [4.609, 2.426, 3.197], [4.609, 10.023, 3.197], [-1.97, 6.225, 3.197], [-4.406, 10.375, 3.197], [2.173, 6.577, 3.197], [8.752, 2.779, 3.197], [5.059, 1.591, 4.649], [5.059, 9.188, 4.649], [-1.52, 5.39, 4.649], [-3.908, 11.183, 4.649], [2.672, 7.384, 4.649], [9.251, 3.586, 4.649], [-1.152, 10.017, 4.649], [5.427, 6.218, 4.649], [-1.152, 2.42, 4.649], [4.386, 0.0, 4.649], [4.386, 7.597, 4.649], [-2.193, 3.798, 4.649], [0.203, 5.205, 4.649], [6.782, 1.406, 4.649], [6.782, 9.003, 4.649], [1.97, 1.372, 4.649], [1.97, 8.969, 4.649], [8.549, 5.171, 4.649], [4.406, 4.818, 4.649], [10.985, 1.02, 4.649], [-2.173, 8.617, 4.649], [1.506, 2.208, 6.103], [1.506, 9.805, 6.103], [8.085, 6.007, 6.103], [3.914, 3.998, 6.103], [10.493, 0.2, 6.103], [-2.665, 7.797, 6.103], [1.159, 5.189, 6.103], [7.739, 1.391, 6.103], [7.738, 8.988, 6.103], [2.193, 3.798, 6.131], [8.772, 0.0, 6.131], [-4.386, 7.597, 6.131], [-0.22, 9.988, 6.094], [6.359, 6.189, 6.094], [-0.22, 2.391, 6.094], [4.618, 2.413, 6.094], [4.618, 10.01, 6.094], [-1.961, 6.211, 6.094], [-4.399, 10.39, 6.094], [2.18, 6.592, 6.094], [8.759, 2.793, 6.094], [5.076, 1.587, 7.557], [5.075, 9.183, 7.557], [-1.504, 5.385, 7.557], [-3.912, 11.199, 7.557], [2.667, 7.4, 7.557], [9.246, 3.602, 7.557], [-1.163, 10.005, 7.557], [5.415, 6.206, 7.557], [-1.164, 2.408, 7.557], [4.386, 0.0, 7.648], [4.386, 7.597, 7.648], [-2.193, 3.799, 7.648], [0.216, 5.219, 7.556], [6.795, 1.42, 7.556], [6.795, 9.017, 7.556], [1.952, 1.376, 7.556], [1.952, 8.973, 7.556], [8.531, 5.175, 7.556], [4.412, 4.8, 7.556], [10.991, 1.002, 7.556], [-2.167, 8.599, 7.556], [1.537, 2.21, 9.019], [1.537, 9.806, 9.02], [8.116, 6.008, 9.02], [3.897, 4.025, 9.02], [10.476, 0.227, 9.019], [-2.682, 7.824, 9.02], [1.144, 5.161, 9.02], [7.724, 1.363, 9.02], [7.724, 8.959, 9.02], [2.193, 3.798, 9.183], [8.772, 0.0, 9.183], [-4.386, 7.597, 9.183], [-0.157, 10.015, 8.937], [6.422, 6.217, 8.937], [-0.157, 2.419, 8.937], [4.563, 2.453, 8.937], [4.563, 10.05, 8.937], [-2.016, 6.252, 8.937], [-4.406, 10.322, 8.937], [2.173, 6.524, 8.937], [8.752, 2.726, 8.937], [4.546, 1.866, 2.36], [4.546, 9.463, 2.36], [-2.033, 5.664, 2.36], [-3.89, 10.602, 2.359], [2.69, 6.803, 2.359], [9.268, 3.005, 2.359], [-0.657, 10.323, 2.36], [5.922, 6.525, 2.36], [-0.657, 2.727, 2.36], [1.971, 1.461, 2.0], [1.971, 9.058, 2.0], [8.55, 5.26, 2.0], [4.328, 4.775, 2.0], [10.907, 0.976, 2.0], [-2.251, 8.573, 2.0], [0.28, 5.159, 2.0], [6.859, 1.361, 2.0], [6.859, 8.958, 2.0], [4.143, 1.818, 9.621], [4.144, 9.415, 9.621], [-2.435, 5.617, 9.621], [-3.647, 10.276, 9.621], [2.932, 6.479, 9.622], [9.511, 2.68, 9.622], [-0.497, 10.695, 9.622], [6.082, 6.897, 9.621], [-0.497, 3.1, 9.621], [2.097, 1.377, 10.426], [2.098, 8.975, 10.426], [8.677, 5.177, 10.426], [2.03, 1.912, 11.285], [2.033, 9.511, 11.284], [8.616, 5.714, 11.284], [1.785, 0.422, 10.558], [1.785, 8.02, 10.561], [8.363, 4.223, 10.563], [4.338, 4.926, 10.426], [10.917, 1.128, 10.426], [-2.243, 8.725, 10.426], [-2.677, 8.403, 11.284], [3.908, 4.6, 11.285], [10.489, 0.801, 11.285], [5.321, 5.133, 10.559], [11.9, 1.337, 10.557], [-1.26, 8.931, 10.562], [0.144, 5.091, 10.426], [6.723, 1.293, 10.426], [6.723, 8.889, 10.426], [0.641, 4.88, 11.285], [7.221, 1.083, 11.285], [7.219, 8.676, 11.284], [-0.526, 5.839, 10.561], [6.052, 2.04, 10.559], [6.053, 9.637, 10.561]], "held_atoms": [0, 1, 2, 3, 4, 5, 6, 7, 8, 9, 10, 11, 12, 13, 14, 15, 16, 17, 18, 19, 20, 21, 22, 23, 24, 25, 26, 27, 28, 29, 30, 31, 32, 33, 34, 35, 36, 37, 38, 39, 40, 41, 105, 106, 107, 108, 109, 110, 111, 112, 113, 114, 115, 116, 117, 118, 119, 120, 121, 122], "kicked_atoms": [135], "direction_of_the_kick": [0, 0, 1], "moves_of_over_0.2_Å_by_the_end_of_the_trial_at_5.363_eV": {"H 135": [-0.21, -1.11, 2.8], "H 138": [-0.4, 0.32, 0.33]}}, "run_times": ["r²SCAN relaxation in VASP (159 atoms): 270 s on 32 vCPUs (AMD EPYC).", "single point in VASP (r²SCAN), 7 runs (158 to 159 atoms): 69 to 423 s each on 32 vCPUs (AMD EPYC, Intel Xeon).", "single points of a free atom or molecule in VASP, in several spin states (r²SCAN) (1 atoms): 19 s on 16 vCPUs (Intel Xeon).", "a leg of a r²SCAN trajectory in VASP, 5 runs (159 atoms): 703 to 4,564 s each on 32 vCPUs (AMD EPYC, Intel Xeon).", "single points in VASP (r²SCAN, r²SCAN+rVV10, PBEsol, RPBE), 2 runs (158 to 159 atoms): 149 to 382 s each on 32 vCPUs (AMD EPYC).", "single points of a free atom or molecule in VASP, in several spin states (r²SCAN, r²SCAN+rVV10, PBEsol, RPBE) (1 atoms): 44 s on 16 vCPUs (Intel Xeon).", "r²SCAN single point in VASP, with Bader's charges by critic2 (159 atoms): 172 s on 32 vCPUs (Intel Xeon).", "single points in VASP (r²SCAN, HSE06), 2 runs (158 to 159 atoms): 1,038 to 1,325 s each on 32 vCPUs (AMD EPYC).", "single points of a free atom or molecule in VASP, in several spin states (r²SCAN, HSE06) (1 atoms): 64 s on 16 vCPUs (AMD EPYC)."]}